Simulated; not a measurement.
{"formula": "CaB4O7", "space_group": "P2_1/c", "property": "relaxed structure and ground state", "method": {"name": "PBE", "program": "dft", "in_general": "The crystal is relaxed with density functional theory in a plane-wave PAW code, using PBE, a GGA functional, with spin. DFT starts from a learned potential's guess (PET-MAD or PET-OMat) where that lies near the starting structure, and from the starting structure too where the guess goes far. A few collinear magnetic orders are tried wherever a moment survives, and the relaxation keeps the starting symmetry unless such an order lowers it. All this is at 0 K, for perfectly ordered crystals, without zero-point energy, spin–orbit coupling, a Hubbard U or long-range dispersion forces."}, "values": {"volume_Å3_per_atom": 10.3, "density_g_per_cm3": 2.62, "formation_energy_eV_per_atom": -2.606, "band_gap_eV": 5.63, "least_direct_gap_eV": 5.63, "magnetic_order": "none"}, "structure": {"cell": {"a": 7.944, "b": 9.938, "c": 14.569, "beta": 120.69}, "sites": [["Ca", "4e", 0.0066, 0.1131, 0.3425], ["Ca", "4e", 0.3523, 0.0828, 0.0578], ["B", "4e", 0.0823, 0.5727, 0.6827], ["B", "4e", 0.1315, 0.711, 0.5536], ["B", "4e", 0.2265, 0.1126, 0.8027], ["B", "4e", 0.2233, 0.1756, 0.2088], ["B", "4e", 0.2741, 0.6726, 0.8698], ["B", "4e", 0.2904, 0.5834, 0.0357], ["B", "4e", 0.299, 0.1109, 0.6524], ["B", "4e", 0.4369, 0.7101, 0.5425], ["O", "4e", 0.0027, 0.151, 0.9227], ["O", "4e", 0.0761, 0.0294, 0.8033], ["O", "4e", 0.1267, 0.651, 0.0465], ["O", "4e", 0.1577, 0.2448, 0.266], ["O", "4e", 0.1952, 0.044, 0.1792], ["O", "4e", 0.2171, 0.5763, 0.9172], ["O", "4e", 0.2138, 0.6721, 0.763], ["O", "4e", 0.2632, 0.6377, 0.541], ["O", "4e", 0.269, 0.0419, 0.7246], ["O", "4e", 0.3087, 0.0564, 0.5703], ["O", "4e", 0.3105, 0.252, 0.6602], ["O", "4e", 0.389, 0.7202, 0.4289], ["O", "4e", 0.4005, 0.1132, 0.9096], ["O", "4e", 0.4652, 0.6616, 0.0915]], "relaxed_in": "PBE", "starting_structure": "a measured one from the Crystallography Open Database", "before_relaxation": {"space_group": "P2_1/c", "cell": {"a": 7.85, "b": 9.95, "c": 14.381, "beta": 120.96}, "sites": [["Ca", "4e", 0.0176, 0.1179, 0.3476], ["Ca", "4e", 0.3633, 0.0809, 0.0667], ["B", "4e", 0.083, 0.568, 0.681], ["B", "4e", 0.131, 0.709, 0.551], ["B", "4e", 0.221, 0.108, 0.802], ["B", "4e", 0.224, 0.18, 0.208], ["B", "4e", 0.278, 0.673, 0.869], ["B", "4e", 0.29, 0.586, 0.035], ["B", "4e", 0.303, 0.106, 0.654], ["B", "4e", 0.436, 0.707, 0.541], ["O", "4e", 0.008, 0.147, 0.926], ["O", "4e", 0.069, 0.025, 0.802], ["O", "4e", 0.121, 0.654, 0.044], ["O", "4e", 0.149, 0.25, 0.261], ["O", "4e", 0.197, 0.049, 0.178], ["O", "4e", 0.219, 0.577, 0.916], ["O", "4e", 0.221, 0.668, 0.761], ["O", "4e", 0.259, 0.637, 0.538], ["O", "4e", 0.272, 0.037, 0.725], ["O", "4e", 0.31, 0.054, 0.57], ["O", "4e", 0.317, 0.248, 0.663], ["O", "4e", 0.386, 0.719, 0.426], ["O", "4e", 0.397, 0.11, 0.912], ["O", "4e", 0.471, 0.665, 0.093]]}}, "measured": ["The calculation began from the structure of COD 1531019 (Zayakina and Brovkin, Kristallografiya, 1977)."], "notes_on_the_results": {"notes": ["Relaxed CaB₄O₇: space group P2_1/c, 96 atoms in the primitive cell, 10.30 Å³ per atom, 2.62 g/cm³", "Neighbours: Ca1 has 8 O at 2.35 to 2.99 Å [1 more O at 3.47 Å]. Ca2 has 9 O (7 at 2.28 to 2.66 and 2 at 3.25 to 3.30 Å) [2 more O at 3.62 to 3.64 Å]. B1, B3, B6 and B8 have 4 O at 1.42 to 1.55 Å. B2, B4, B5 and B7 have 3 O at 1.35 to 1.41 Å. O1 and O13 have 2 B at 1.41 to 1.54 Å (117 to 129° apart) and 2 Ca at 2.40 to 2.63 Å. O2, O4, O6, O11 and O12 have 2 B at 1.37 to 1.52 Å (117 to 128° apart) and 1 Ca at 2.35 to 2.40 Å. O3 and O8 have 2 B (1 at 1.36 to 1.37 and 1 at 1.54 to 1.55 Å) (117 to 119° apart) and 1 Ca at 2.28 to 2.37 Å. O5 and O7 have 2 B at 1.36 to 1.48 Å (126 to 138° apart) and 1 Ca at 2.66 to 2.69 Å. O9 has 2 B at 1.37 and 1.51 Å (122° apart) and 2 Ca at 2.44 and 3.30 Å. O10 has 2 B at 1.35 and 1.46 Å (130° apart) and 1 Ca at 2.99 Å. O14 has 2 B at 1.42 and 1.43 Å (110° apart). The shortest Ca–B distance is 2.87 Å and Ca–Ca 3.88 Å.", "Formation energy: −2.606 eV per atom, from fcc Ca (space group Fm-3m), α-rhombohedral B (space group R-3m) and O₂ molecules.", "Magnetism: no moments survive from a start with parallel spins.", "Band gap (PBE): 5.63 eV, direct, at Γ."]}, "run_times": {"this_calculation": ["The learned potential PET-MAD, first guess at the structure, which DFT may not use (96 atoms): 63 s on 4 vCPUs (AMD EPYC).", "PBE single point, 2 runs (96 atoms): 23 s (12 k-points, spin-polarised) and 45 s (40 k-points) on 16 vCPUs (Intel Xeon).", "PBE relaxation (96 atoms, 12 k-points, 7 steps): 27 s on 16 vCPUs (Intel Xeon).", "PBE single point with band energies, 2 runs (96 atoms, 12 k-points): 12 s (bands at 5 k-points) and 46 s (bands at 55 k-points) on 16 vCPUs (AMD EPYC).", "Together these used 45 vCPU-minutes."]}}